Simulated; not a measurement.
{"series": "HF splitting across the bonds of amorphous SiO₂ with one OH group to six Si", "what_changes": "the bond", "about": "These values are gathered from the members' own records, and the series may have further members that aren't given here. A pair of members is compared in the methods that have both. The methods disagree on it if two put it in opposite orders, each by more than any stated margin, and it's otherwise too close to tell if one is within that margin. Signs are counted likewise. A percentage is null where the mean size is within the margin. Agreement between methods doesn't show that they're right.", "quantities": [{"quantity": "the lowest top over the free gas, in eV", "methods_and_checks": ["Plane-wave PAW DFT in VASP 6.6.1, at Γ, in periodic amorphous cells with no surface, which a learned potential quenched or annealed and DFT relaxed. The learned potential PET-MAD searched the bonds, and r²SCAN+rVV10 repeated a few. The other methods are single points at its structures. A molecule H–Y splits across a bond M–X, to give M–Y and X–H. It reacts, with no second one to help it, and energies have no zero-point term. A top is a path's highest saddle, and its barrier counts from the lowest minimum found before it, inside the film. A lowest value is among the few bonds that DFT repeated, and a typical one is a mean over about three near the potential's median. Energies over the free gas include the strain of making room in a cell of fixed volume, which a surface would spare, and which can outweigh the bonds' own energies in a dense film or for a large molecule. At a metal, Y usually ends among several cations, of which M is only one and needn't be the nearest, so a film's different bonds can give much the same products. In a silicate X may have no second Si, so that the reaction there cuts no bridge between two Si. These reactions missed our thin check against measurements: the lowest energies of reaction were about 1.1 eV (530%) too low, the measured ones lay between our lowest and typical ones, and one of three orders was wrong. In small molecules all four functionals put such tops about 0.2 eV (15%) under CCSD(T)'s, so their agreement doesn't bound the error. A typical value is also unsure by about 0.2 eV (11 to 27%), from the choice of bonds. In films with a metal, a harder search moved values by up to 0.4 eV (about half their size), and a large molecule's typical ones by far more."], "members": [{"member": "Si–O", "note": "M and X stay bonded.", "r²SCAN+rVV10": 0.44, "r²SCAN": 0.58, "rev-vdW-DF2": 0.46, "PBE0-D3(BJ)": 0.6}, {"member": "Si–OH", "r²SCAN+rVV10": 0.3, "r²SCAN": 0.44, "rev-vdW-DF2": 0.35, "PBE0-D3(BJ)": 0.47}], "agreement": {"margin": 0.1, "all methods": {"on_each_member's_sign": {"agree": 2, "disagree": 0}, "on_each_pair's_order": {"agree": 1, "disagree": 0}}, "r²SCAN against r²SCAN+rVV10": {"on_each_member's_sign": {"agree": 2, "disagree": 0}, "on_each_pair's_order": {"agree": 1, "disagree": 0}, "mean_difference": 0.14, "mean_absolute_difference_as_percent_of_the_mean_size": 37.8, "mean_absolute_difference_in_changes_between_members_as_percent_of_their_mean_size": 0.0}, "rev-vdW-DF2 against r²SCAN+rVV10": {"on_each_member's_sign": {"agree": 2, "disagree": 0}, "on_each_pair's_order": {"agree": 1, "disagree": 0}, "mean_difference": 0.035, "mean_absolute_difference_as_percent_of_the_mean_size": 9.5, "mean_absolute_difference_in_changes_between_members_as_percent_of_their_mean_size": 21.4}, "PBE0-D3(BJ) against r²SCAN+rVV10": {"on_each_member's_sign": {"agree": 2, "disagree": 0}, "on_each_pair's_order": {"agree": 1, "disagree": 0}, "mean_difference": 0.165, "mean_absolute_difference_as_percent_of_the_mean_size": 44.6, "mean_absolute_difference_in_changes_between_members_as_percent_of_their_mean_size": 7.1}}}, {"quantity": "the barrier at the bond with the lowest top, in eV", "methods_and_checks": ["Plane-wave PAW DFT in VASP 6.6.1, at Γ, in periodic amorphous cells with no surface, which a learned potential quenched or annealed and DFT relaxed. The learned potential PET-MAD searched the bonds, and r²SCAN+rVV10 repeated a few. The other methods are single points at its structures. A molecule H–Y splits across a bond M–X, to give M–Y and X–H. It reacts, with no second one to help it, and energies have no zero-point term. A top is a path's highest saddle, and its barrier counts from the lowest minimum found before it, inside the film. A lowest value is among the few bonds that DFT repeated, and a typical one is a mean over about three near the potential's median. Energies over the free gas include the strain of making room in a cell of fixed volume, which a surface would spare, and which can outweigh the bonds' own energies in a dense film or for a large molecule. At a metal, Y usually ends among several cations, of which M is only one and needn't be the nearest, so a film's different bonds can give much the same products. In a silicate X may have no second Si, so that the reaction there cuts no bridge between two Si. These reactions missed our thin check against measurements: the lowest energies of reaction were about 1.1 eV (530%) too low, the measured ones lay between our lowest and typical ones, and one of three orders was wrong. In small molecules all four functionals put such tops about 0.2 eV (15%) under CCSD(T)'s, so their agreement doesn't bound the error. A typical value is also unsure by about 0.2 eV (11 to 27%), from the choice of bonds. In films with a metal, a harder search moved values by up to 0.4 eV (about half their size), and a large molecule's typical ones by far more."], "members": [{"member": "Si–O", "note": "M and X stay bonded.", "rev-vdW-DF2": 0.89, "PBE0-D3(BJ)": 1.02}, {"member": "Si–OH", "r²SCAN+rVV10": 0.93, "r²SCAN": 0.93, "rev-vdW-DF2": 0.85}]}, {"quantity": "the lowest energy of reaction, in eV", "methods_and_checks": ["Plane-wave PAW DFT in VASP 6.6.1, at Γ, in periodic amorphous cells with no surface, which a learned potential quenched or annealed and DFT relaxed. The learned potential PET-MAD searched the bonds, and r²SCAN+rVV10 repeated a few. The other methods are single points at its structures. A molecule H–Y splits across a bond M–X, to give M–Y and X–H. It reacts, with no second one to help it, and energies have no zero-point term. A top is a path's highest saddle, and its barrier counts from the lowest minimum found before it, inside the film. A lowest value is among the few bonds that DFT repeated, and a typical one is a mean over about three near the potential's median. Energies over the free gas include the strain of making room in a cell of fixed volume, which a surface would spare, and which can outweigh the bonds' own energies in a dense film or for a large molecule. At a metal, Y usually ends among several cations, of which M is only one and needn't be the nearest, so a film's different bonds can give much the same products. In a silicate X may have no second Si, so that the reaction there cuts no bridge between two Si. These reactions missed our thin check against measurements: the lowest energies of reaction were about 1.1 eV (530%) too low, the measured ones lay between our lowest and typical ones, and one of three orders was wrong. In small molecules all four functionals put such tops about 0.2 eV (15%) under CCSD(T)'s, so their agreement doesn't bound the error. A typical value is also unsure by about 0.2 eV (11 to 27%), from the choice of bonds. In films with a metal, a harder search moved values by up to 0.4 eV (about half their size), and a large molecule's typical ones by far more."], "members": [{"member": "Si–O", "r²SCAN+rVV10": -0.83, "r²SCAN": -0.68, "rev-vdW-DF2": -0.81, "PBE0-D3(BJ)": -0.69}, {"member": "Si–OH", "r²SCAN+rVV10": -0.38, "r²SCAN": -0.43, "rev-vdW-DF2": -0.34, "PBE0-D3(BJ)": -0.33}], "agreement": {"margin": 0.1, "all methods": {"on_each_member's_sign": {"agree": 2, "disagree": 0}, "on_each_pair's_order": {"agree": 1, "disagree": 0}}, "r²SCAN against r²SCAN+rVV10": {"on_each_member's_sign": {"agree": 2, "disagree": 0}, "on_each_pair's_order": {"agree": 1, "disagree": 0}, "mean_difference": 0.05, "mean_absolute_difference_as_percent_of_the_mean_size": 16.5, "mean_absolute_difference_in_changes_between_members_as_percent_of_their_mean_size": 44.4}, "rev-vdW-DF2 against r²SCAN+rVV10": {"on_each_member's_sign": {"agree": 2, "disagree": 0}, "on_each_pair's_order": {"agree": 1, "disagree": 0}, "mean_difference": 0.03, "mean_absolute_difference_as_percent_of_the_mean_size": 5.0, "mean_absolute_difference_in_changes_between_members_as_percent_of_their_mean_size": 4.4}, "PBE0-D3(BJ) against r²SCAN+rVV10": {"on_each_member's_sign": {"agree": 2, "disagree": 0}, "on_each_pair's_order": {"agree": 1, "disagree": 0}, "mean_difference": 0.095, "mean_absolute_difference_as_percent_of_the_mean_size": 15.7, "mean_absolute_difference_in_changes_between_members_as_percent_of_their_mean_size": 20.0}}}, {"quantity": "a typical top over the free gas, in eV", "methods_and_checks": ["Plane-wave PAW DFT in VASP 6.6.1, at Γ, in periodic amorphous cells with no surface, which a learned potential quenched or annealed and DFT relaxed. The learned potential PET-MAD searched the bonds, and r²SCAN+rVV10 repeated a few. The other methods are single points at its structures. A molecule H–Y splits across a bond M–X, to give M–Y and X–H. It reacts, with no second one to help it, and energies have no zero-point term. A top is a path's highest saddle, and its barrier counts from the lowest minimum found before it, inside the film. A lowest value is among the few bonds that DFT repeated, and a typical one is a mean over about three near the potential's median. Energies over the free gas include the strain of making room in a cell of fixed volume, which a surface would spare, and which can outweigh the bonds' own energies in a dense film or for a large molecule. At a metal, Y usually ends among several cations, of which M is only one and needn't be the nearest, so a film's different bonds can give much the same products. In a silicate X may have no second Si, so that the reaction there cuts no bridge between two Si. These reactions missed our thin check against measurements: the lowest energies of reaction were about 1.1 eV (530%) too low, the measured ones lay between our lowest and typical ones, and one of three orders was wrong. In small molecules all four functionals put such tops about 0.2 eV (15%) under CCSD(T)'s, so their agreement doesn't bound the error. A typical value is also unsure by about 0.2 eV (11 to 27%), from the choice of bonds. In films with a metal, a harder search moved values by up to 0.4 eV (about half their size), and a large molecule's typical ones by far more."], "members": [{"member": "Si–O", "note": "It's over 3 bonds. M and X stay bonded at 2 of them.", "r²SCAN+rVV10": 0.89, "r²SCAN": 1.05, "PBE0-D3(BJ)": 1.07}, {"member": "Si–OH", "note": "It's over 3 bonds. A doubt at one of them: The path's stretches weren't all joined by saddles' own descents, so it may have a further hump.", "r²SCAN+rVV10": 0.59, "r²SCAN": 0.73, "rev-vdW-DF2": 0.61, "PBE0-D3(BJ)": 0.75}]}, {"quantity": "a typical barrier, in eV", "methods_and_checks": ["Plane-wave PAW DFT in VASP 6.6.1, at Γ, in periodic amorphous cells with no surface, which a learned potential quenched or annealed and DFT relaxed. The learned potential PET-MAD searched the bonds, and r²SCAN+rVV10 repeated a few. The other methods are single points at its structures. A molecule H–Y splits across a bond M–X, to give M–Y and X–H. It reacts, with no second one to help it, and energies have no zero-point term. A top is a path's highest saddle, and its barrier counts from the lowest minimum found before it, inside the film. A lowest value is among the few bonds that DFT repeated, and a typical one is a mean over about three near the potential's median. Energies over the free gas include the strain of making room in a cell of fixed volume, which a surface would spare, and which can outweigh the bonds' own energies in a dense film or for a large molecule. At a metal, Y usually ends among several cations, of which M is only one and needn't be the nearest, so a film's different bonds can give much the same products. In a silicate X may have no second Si, so that the reaction there cuts no bridge between two Si. These reactions missed our thin check against measurements: the lowest energies of reaction were about 1.1 eV (530%) too low, the measured ones lay between our lowest and typical ones, and one of three orders was wrong. In small molecules all four functionals put such tops about 0.2 eV (15%) under CCSD(T)'s, so their agreement doesn't bound the error. A typical value is also unsure by about 0.2 eV (11 to 27%), from the choice of bonds. In films with a metal, a harder search moved values by up to 0.4 eV (about half their size), and a large molecule's typical ones by far more."], "members": [{"member": "Si–O", "note": "It's over 3 bonds. M and X stay bonded at 2 of them.", "r²SCAN+rVV10": 1.2, "r²SCAN": 1.21, "rev-vdW-DF2": 1.15, "PBE0-D3(BJ)": 1.23}, {"member": "Si–OH", "note": "It's over 3 bonds. A doubt at one of them: The path's stretches weren't all joined by saddles' own descents, so it may have a further hump.", "r²SCAN+rVV10": 1.14, "r²SCAN": 1.15, "rev-vdW-DF2": 1.07, "PBE0-D3(BJ)": 1.2}], "agreement": {"margin": 0.1, "all methods": {"on_each_member's_sign": {"agree": 2, "disagree": 0}, "on_each_pair's_order": {"agree": 0, "disagree": 0, "too_close_to_tell": 1}}, "r²SCAN against r²SCAN+rVV10": {"on_each_member's_sign": {"agree": 2, "disagree": 0}, "on_each_pair's_order": {"agree": 0, "disagree": 0, "too_close_to_tell": 1}, "mean_difference": 0.01, "mean_absolute_difference_as_percent_of_the_mean_size": 0.9, "mean_absolute_difference_in_changes_between_members_as_percent_of_their_mean_size": null}, "rev-vdW-DF2 against r²SCAN+rVV10": {"on_each_member's_sign": {"agree": 2, "disagree": 0}, "on_each_pair's_order": {"agree": 0, "disagree": 0, "too_close_to_tell": 1}, "mean_difference": -0.06, "mean_absolute_difference_as_percent_of_the_mean_size": 5.1, "mean_absolute_difference_in_changes_between_members_as_percent_of_their_mean_size": null}, "PBE0-D3(BJ) against r²SCAN+rVV10": {"on_each_member's_sign": {"agree": 2, "disagree": 0}, "on_each_pair's_order": {"agree": 0, "disagree": 0, "too_close_to_tell": 1}, "mean_difference": 0.045, "mean_absolute_difference_as_percent_of_the_mean_size": 3.8, "mean_absolute_difference_in_changes_between_members_as_percent_of_their_mean_size": null}}}, {"quantity": "a typical energy of reaction, in eV", "methods_and_checks": ["Plane-wave PAW DFT in VASP 6.6.1, at Γ, in periodic amorphous cells with no surface, which a learned potential quenched or annealed and DFT relaxed. The learned potential PET-MAD searched the bonds, and r²SCAN+rVV10 repeated a few. The other methods are single points at its structures. A molecule H–Y splits across a bond M–X, to give M–Y and X–H. It reacts, with no second one to help it, and energies have no zero-point term. A top is a path's highest saddle, and its barrier counts from the lowest minimum found before it, inside the film. A lowest value is among the few bonds that DFT repeated, and a typical one is a mean over about three near the potential's median. Energies over the free gas include the strain of making room in a cell of fixed volume, which a surface would spare, and which can outweigh the bonds' own energies in a dense film or for a large molecule. At a metal, Y usually ends among several cations, of which M is only one and needn't be the nearest, so a film's different bonds can give much the same products. In a silicate X may have no second Si, so that the reaction there cuts no bridge between two Si. These reactions missed our thin check against measurements: the lowest energies of reaction were about 1.1 eV (530%) too low, the measured ones lay between our lowest and typical ones, and one of three orders was wrong. In small molecules all four functionals put such tops about 0.2 eV (15%) under CCSD(T)'s, so their agreement doesn't bound the error. A typical value is also unsure by about 0.2 eV (11 to 27%), from the choice of bonds. In films with a metal, a harder search moved values by up to 0.4 eV (about half their size), and a large molecule's typical ones by far more."], "members": [{"member": "Si–O", "note": "It's over 3 bonds. M and X stay bonded at 2 of them.", "r²SCAN+rVV10": -0.03, "r²SCAN": 0.13, "rev-vdW-DF2": 0.04, "PBE0-D3(BJ)": 0.12}, {"member": "Si–OH", "note": "It's over 3 bonds.", "r²SCAN+rVV10": -0.28, "r²SCAN": -0.33, "rev-vdW-DF2": -0.23, "PBE0-D3(BJ)": -0.25}], "agreement": {"margin": 0.1, "all methods": {"on_each_member's_sign": {"agree": 1, "disagree": 0, "too_close_to_tell": 1}, "on_each_pair's_order": {"agree": 1, "disagree": 0}}, "r²SCAN against r²SCAN+rVV10": {"on_each_member's_sign": {"agree": 1, "disagree": 0, "too_close_to_tell": 1}, "on_each_pair's_order": {"agree": 1, "disagree": 0}, "mean_difference": 0.055, "mean_absolute_difference_as_percent_of_the_mean_size": 67.7, "mean_absolute_difference_in_changes_between_members_as_percent_of_their_mean_size": 84.0}, "rev-vdW-DF2 against r²SCAN+rVV10": {"on_each_member's_sign": {"agree": 1, "disagree": 0, "too_close_to_tell": 1}, "on_each_pair's_order": {"agree": 1, "disagree": 0}, "mean_difference": 0.06, "mean_absolute_difference_as_percent_of_the_mean_size": 38.7, "mean_absolute_difference_in_changes_between_members_as_percent_of_their_mean_size": 8.0}, "PBE0-D3(BJ) against r²SCAN+rVV10": {"on_each_member's_sign": {"agree": 1, "disagree": 0, "too_close_to_tell": 1}, "on_each_pair's_order": {"agree": 1, "disagree": 0}, "mean_difference": 0.09, "mean_absolute_difference_as_percent_of_the_mean_size": 58.1, "mean_absolute_difference_in_changes_between_members_as_percent_of_their_mean_size": 48.0}}}]}